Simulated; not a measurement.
{"defect": "a regular Al atom, as a place where a carrier may trap itself", "place": "1.9 Å into the amorphous Al₂O₃ from interface 2, amorphous InGa₃Zn₂O₈ over amorphous Al₂O₃", "stack": "amorphous Al₂O₃ on amorphous InGa₃Zn₂O₈", "series": ["regular sites of one stack as traps, in a stack of amorphous Al₂O₃ on amorphous InGa₃Zn₂O₈"], "model": "The clean cell has 270 atoms and is 11.0 × 11.0 Å in the plane. It repeats 14 Å of amorphous InGa₃Zn₂O₈ and 11 Å of amorphous Al₂O₃, with no vacuum. The periodic stack has 14 Å of amorphous InGa₃Zn₂O₈ and 11 Å of amorphous Al₂O₃, with two abrupt interfaces and no hydrogen. Both glasses were melted and quenched together, with walls to keep their cations from mixing, on the learned potential NEP89, and then annealed on the learned potential PET-MAD, while a restraint kept the layers from polarising along the normal. This one was chosen from 8 that r²SCAN relaxed, by their energies, gaps, built-in fields and odd coordinations. It was quenched as InGaZnO₄, and Ga then replaced half of the In, evenly in depth and on the sites with fewer neighbours. r²SCAN aged it by keeping whichever of 1022 local disturbances lowered it, and relaxed its atoms and its period at a fixed area. The glass rearranged on that replacement, with atoms moving by up to 2.2 Å, so a site may have other neighbours than in the InGaZnO₄ stack. It is one model of many possible local structures.", "method": "Plane-wave PAW DFT in our DFT code, with waves that fade out about a cutoff of 510 eV and end at 561, the one k-point (¼, ¼, ¼) and 0.01 eV of Gaussian smearing. The meta-GGA r²SCAN and the screened hybrid HSE06 each relaxed all the atoms, at a fixed lattice. The learned potential PET-MAD, which knows no charge, relaxed 40 starts near this site and proposed 8 forms. Rough neutral single points, and then the relaxed states' orbitals, suggested which charges could be stable with the Fermi level between about 0.0 and 4.5 eV on HSE06's scale below. No charge past ±4 was tried, nor past ±2 in a cell that differs from the clean one only by an O atom or an added H. r²SCAN relaxed the likeliest forms, and some that were built by rule, with the charge 0 or −1. In each charge that it held, it also relaxed any new form among the lowest two that another learned potential found from those forms and 32 or more distortions. That search had two rounds, whose starts and forms are counted together, repeats included. The second had more and other distortions, and handed up to twice as many forms to r²SCAN. HSE06 relaxed the lowest of them and further starts, with the charge 0 or −1. Each charge's lowest state was then solved again, in every functional, with a free spin and a search for lower electronic states. A charge counts only if it stays at the defect. Its periodic images are removed by this study's own solution of Komsa and Pasquarello's model, with a Gaussian charge and a fitted dipole between layers of calculated permittivity, lined up at the far atoms. As a check, HSE06 relaxed each state again in a cell of twice the area, without that search. A layer's band edges are calculated apart, in the same functional on a k-mesh, and lined up by the potential at its inner atoms. They are the bulk material's, and lack a thin layer's confinement, though a monolayer's are those of the lone sheet. A crystal's have r²SCAN's shift from spin–orbit coupling, which nothing else has, and a glass's lie in the tails of its bands. No energy has vibrations or temperature.", "known_errors": "Against 10 measured levels of dangling bonds at Si and SiC under SiO₂, HSE06 was 0.58 eV off on average (28% of the gap). That failed our check, as it did no better between like cases than predicting no change. On Si its +1/0 levels were on average 0.31 eV too low (28%), and its 0/−1 levels 0.13 eV too high (12%). On SiC those of a C adatom over a second-layer C, which may not be the measured centre, were 2.01 eV too high (62%). Against 46 measured levels of main-group defects in bulk crystals, placed in the middle of such stacks' channels, HSE06 gave a value for 43, and was 0.13 eV off on average (7% of the gap). That missed our marks, but beat predicting no change between like cases. Against 24 measured levels of transition metals placed likewise, HSE06 was 0.18 eV off on average (13% of the gap). That passed our check. Against 9 measured levels in insulators, which are less surely assigned, HSE06 gave a value for 7, and was 0.54 eV off on average (8% of the insulator's calculated gap), mostly too low. That missed our marks, but beat predicting no change between like cases. Against 36 measured valence offsets at insulators, HSE06 was 0.73 eV off on average (36% of their size), mostly too low. That missed our marks, but beat predicting no change between like cases. HSE06's isotropic hyperfine couplings were a median of 22% from 9 measured ones. That missed our marks, but beat predicting no change between like cases. A 4×4 k-mesh moved r²SCAN's formation energies of seven defects by up to 0.03 eV (about 1%) in a stack on Si that is 12 Å wide, and a Si vacancy's by 0.18 eV (about 5%) in one of 11 Å. The search for forms had one round unless the method says two, and it can miss a lower one, above all in a glass. After one round, a harder search put some charge over 0.1 eV lower in r²SCAN in 18 of 70 random defects, by 0.55 eV on average (19% of those formation energies) and up to 1.3. After two, a third round did so in 8 of 50 others, by 0.47 eV on average (23% of those formation energies) and up to 1.0. A state with fewer than two unpaired electrons had our DFT code's light search for lower electronic states, and its standard one lowered none of 180 such states. In 139 defects, VASP's r²SCAN levels on the same structures differed by 0.02 eV on average (0.8% of the first layer's HSE06 gap).", "notes": ["The clean stack has this site as it stands, so the formation energies are only those of charging or reshaping it.", "None of the other charges that were tried gave HSE06 a deep level in that range. This cell can't show a shallow level.", "The defect may have further levels in its own layer's wider gap, since a charge whose orbital lies in the bands of amorphous InGa₃Zn₂O₈ can't be kept on it here.", "In HSE06 the valence band of amorphous Al₂O₃ reaches into the gap of amorphous InGa₃Zn₂O₈, to 0.34 eV, so a level or a Fermi level under that lies in that band."], "conventions": "Edges, levels and orbitals count from each functional's own valence edge of amorphous InGa₃Zn₂O₈, where that layer comes nearest to the defect. A formation energy has the Fermi level there. Atoms keep their numbers in the clean stack. The near atoms' places count from the defect's centre, with z across the layers. Each is at its periodic image nearest that, so a bond may cross the cell's edge. An IAO charge is an atom's charge in our DFT code's intrinsic atomic orbitals.", "the_site_in_the_clean_stack_in_HSE06": {"atoms": [{"atom": "Al187", "bonds_angstrom": ["O 1.776", "O 1.790", "O 1.794", "O 1.931"], "bond_angles_degrees": [91.3, 94.9, 109.2, 114.8, 115.5, 123.1], "iao_charge": 1.3}]}, "band_edges_eV": {"HSE06": {"amorphous InGa₃Zn₂O₈": {"valence": 0.0, "conduction": 2.86}, "amorphous Al₂O₃": {"valence": 0.34, "conduction": 5.78}}, "HISS": {"amorphous InGa₃Zn₂O₈": {"valence": 0.0, "conduction": 3.81}, "amorphous Al₂O₃": {"valence": 0.3, "conduction": 6.81}}, "TASK": {"amorphous InGa₃Zn₂O₈": {"valence": 0.0, "conduction": 2.71}, "amorphous Al₂O₃": {"valence": 0.24, "conduction": 6.35}}, "r²SCAN": {"amorphous InGa₃Zn₂O₈": {"valence": 0.0, "conduction": 1.71}, "amorphous Al₂O₃": {"valence": 0.3, "conduction": 4.68}}}, "lowest held charges as the Fermi level rises through the gap of amorphous InGa₃Zn₂O₈": {"HSE06": ["0"], "HISS": ["0"], "TASK": ["0"], "r²SCAN": ["0"]}, "charge_states": [{"charge": "0", "formation_energy_eV": {"HSE06": 0.0, "HISS": 0.0, "r²SCAN": 0.0}, "in_HSE06": {"net_spin_moment_mu_B": 0, "atoms": [{"atom": "Al187", "bonds_angstrom": {"O92": 1.776, "O99": 1.789, "O251": 1.794, "O249": 1.932}, "bond_angles_degrees": [91.2, 94.9, 109.2, 114.8, 115.5, 123.1], "iao_charge": 1.3, "iao_charge_in_the_clean_stack": 1.3}], "largest_move_of_a_host_atom_angstrom": {"within 5 Å": 0.0, "beyond": 0.0}, "included_correction_for_periodic_images_eV": 0.0, "near_atoms_angstrom": {"Al187": [0.0, 0.0, 0.0], "O92": [-0.95, 0.54, 1.4], "O99": [1.5, -0.88, 0.4], "O251": [-0.19, 0.99, -1.49], "O249": [-1.33, -1.26, -0.62], "O97": [0.8, 2.42, 0.48], "Al159": [-1.86, 0.45, -1.98], "Zn46": [-1.0, -1.06, 2.59], "O86": [-2.82, 1.08, -0.62], "Al165": [0.43, 2.86, -1.32], "Al152": [2.19, -2.18, -0.88], "Al143": [-2.76, 1.22, 1.3], "Al158": [-0.82, -2.78, -1.58], "Ga9": [-0.16, 2.58, 2.11], "Al185": [-3.06, -1.55, 0.05], "O267": [0.66, -3.3, -0.75], "Al155": [2.91, -0.61, 1.75]}}, "change of HSE06's formation energy in a cell of twice the area, eV": 0.0}], "charges_tried_and_not_held": {"HSE06": {"−1": "an electron lay in the stack's own empty states, wholly or in part"}, "r²SCAN": {"−1": "an electron lay in the stack's own empty states, wholly or in part"}}, "run_times": ["r²SCAN relaxation in our DFT code, 5 runs (270 atoms): 68 to 604 s each on 16 vCPUs (AMD EPYC, Intel Xeon, Intel Xeon Platinum 8488C).", "search of the defect's forms with the learned potential PET-MAD, 2 runs (270 atoms): 164 to 210 s each on 16 vCPUs (AMD EPYC).", "r²SCAN single point with a search for lower states in our DFT code, 2 runs (270 atoms): 137 to 249 s each on 16 vCPUs (AMD EPYC, AMD EPYC 9755).", "r²SCAN rough single points on the proposed forms in our DFT code, 2 runs (270 atoms): 99 to 103 s each on 16 vCPUs (AMD EPYC).", "relaxations with a learned potential, and not DFT, 2 runs (270 atoms): 9 to 15 s each on one shared H100.", "HSE06 relaxation in our DFT code, 2 runs (270 to 540 atoms): 25 to 29 s each on one H200.", "HSE06 single point with a search for lower states in our DFT code (270 atoms): 588 s on 32 vCPUs (AMD EPYC).", "HSE06 relaxation in our DFT code (270 atoms): 628 s on 16 vCPUs (Intel Xeon 6975P-C).", "HSE06 relaxation in our DFT code (270 atoms): 1,072 s on 32 vCPUs (Intel Xeon).", "HSE06 single point with a search for lower states in our DFT code (270 atoms): 37 s on one H100.", "HISS single point with a search for lower states in our DFT code (270 atoms): 51 s on one H100.", "HISS single point with a search for lower states in our DFT code (270 atoms): 559 s on 32 vCPUs (AMD EPYC).", "TASK single point with a search for lower states in our DFT code (270 atoms): 13 s on one H100.", "TASK single point with a search for lower states in our DFT code (270 atoms): 145 s on 16 vCPUs (AMD EPYC).", "HSE06 relaxation in our DFT code (540 atoms): 28 s on one H100."]}